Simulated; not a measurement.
{"material": "amorphous Sc₀.₇In₀.₃O₁.₅ on GaN", "family": "amorphous insulators on GaN and silicon carbide", "design": {"channel": "GaN", "host": "Sc", "guest": "In", "share": 0.3, "nitrogen": 0}, "what": "one periodic stack of amorphous Sc₀.₇In₀.₃O₁.₅ and GaN(0001), with two interfaces", "formula": "Ga120In14Sc32H18N120O78", "method": "Quenched from the melt with the learned potential PET-MAD, and partly relaxed in r²SCAN with the channel's inner planes held. The barriers use this stack's line-up, HSE06 edges for the channel, and dielectric-dependent PBE0 edges for the vibrating glass. The channel is two mirrored halves, whose backs are capped with hydrogen and face each other across a gap.", "check_against_measurements": {"summary": "Barriers for holes were compared with 18 photoemission values from three groups, mostly of simple oxides on GaN. A change of insulator within one group's values was 0.63 eV off, against 1.03 eV for predicting no change, but among the metal oxides alone it was hardly better than predicting no change. Barriers for electrons failed the same check (1.6 eV off, no better than no change), and oxynitrides, the interface's own dipole and the other properties are unchecked.", "properties": {"barrier for holes": {"bar": "missed, with an error in a change of 0.63 eV, where 0.5 was allowed and predicting no change gives 1.03", "least_change_taken_as_resolved": "0.65 eV"}}, "failed": {"barrier for electrons": "an error in a change of 1.63 eV, against a bar of 0.50 and 1.60 for predicting no change"}}, "known_limit": "Against 12 measured cases on GaN and SiC, ten of this method's conduction edges were within about 0.8 eV, as often high as low. MgO's was about 3 eV too low, and that of an oxide of Al and Ti 1.5 eV too high. So a change in the barrier for electrons between insulators was no better than predicting none.", "caveats": ["By our own rule, a cell is partly crystallised if its cations' strongest Bragg peak is over half a perfect crystal's. Glassy ones have 0.15 to 0.4 of it, and some lie between.", "The hybrid's gaps of these glasses can miss those of real films by about 2 eV either way. Silica's is 9.9 eV against a measured 8.9 (Afanas'ev and Stesmans, 2000), and MgO's barriers on GaN are 2.3 eV for holes and 0.1 for electrons, against a measured 1.2 and 2.8 (Supardan and colleagues, 2019)."], "quench_ps": 13.8, "partly_crystallised": false, "strongest_bragg_peak_of_the_cations": 0.314, "barriers_ev": {"electrons": 0.197, "holes": 1.227}, "r2scan_gap_at_one_k_point_ev": 1.95, "largest_force_left_ev_angstrom": 0.03, "structure_from_learned_potential": {"lattice_angstrom": [[9.567, 5.524, 0.0], [-9.567, 5.524, 0.0], [0.0, 0.0, 47.142]], "sites_fractional": [["Ga", 0.9995, 0.5001, 0.5938], ["Ga", 0.1682, 0.8312, 0.5961], ["Ga", 0.0014, 0.9993, 0.5968], ["Ga", 0.169, 0.3355, 0.5967], ["Ga", 0.3293, 0.6666, 0.5953], ["Ga", 0.332, 0.1672, 0.5964], ["Ga", 0.5028, 0.4996, 0.5945], ["Ga", 0.6614, 0.8336, 0.5965], ["Ga", 0.4998, 0.0016, 0.5958], ["Ga", 0.6661, 0.3323, 0.5947], ["Ga", 0.8338, 0.666, 0.5868], ["Ga", 0.8354, 0.1688, 0.5965], ["N", 0.1643, 0.6667, 0.5804], ["N", 0.3315, 0.0004, 0.5821], ["N", 0.1657, 0.1668, 0.5822], ["N", 0.3352, 0.5013, 0.5823], ["N", 0.4972, 0.8336, 0.5816], ["N", 0.4989, 0.3311, 0.5812], ["N", 0.6676, 0.6695, 0.5812], ["N", 0.833, 0.9986, 0.5835], ["N", 0.6688, 0.1659, 0.5815], ["N", 0.8307, 0.4982, 0.5801], ["N", 0.0016, 0.8344, 0.5817], ["N", 0.0028, 0.3338, 0.5817], ["Ga", 0.1667, 0.667, 0.5398], ["Ga", 0.3336, 0.0005, 0.5407], ["Ga", 0.1671, 0.1672, 0.5408], ["Ga", 0.3328, 0.5, 0.5406], ["Ga", 0.4993, 0.8335, 0.5405], ["Ga", 0.4994, 0.3323, 0.5402], ["Ga", 0.6648, 0.6673, 0.5392], ["Ga", 0.8333, 1.0, 0.5412], ["Ga", 0.667, 0.1658, 0.5404], ["Ga", 0.8329, 0.4977, 0.5387], ["Ga", 0.0029, 0.8361, 0.5395], ["Ga", 0.0006, 0.3327, 0.5404], ["N", 0.0, 0.5, 0.5265], ["N", 0.1667, 0.8333, 0.5265], ["N", 0.0, 0.0, 0.5265], ["N", 0.1667, 0.3333, 0.5265], ["N", 0.3333, 0.6667, 0.5265], ["N", 0.3333, 0.1667, 0.5265], ["N", 0.5, 0.5, 0.5265], ["N", 0.6667, 0.8333, 0.5265], ["N", 0.5, 0.0, 0.5265], ["N", 0.6667, 0.3333, 0.5265], ["N", 0.8333, 0.6667, 0.5265], ["N", 0.8333, 0.1667, 0.5265], ["Ga", 0.0, 0.5, 0.485], ["Ga", 0.1667, 0.8333, 0.485], ["Ga", 0.0, 0.0, 0.485], ["Ga", 0.1667, 0.3333, 0.485], ["Ga", 0.3333, 0.6667, 0.485], ["Ga", 0.3333, 0.1667, 0.485], ["Ga", 0.5, 0.5, 0.485], ["Ga", 0.6667, 0.8333, 0.485], ["Ga", 0.5, 0.0, 0.485], ["Ga", 0.6667, 0.3333, 0.485], ["Ga", 0.8333, 0.6667, 0.485], ["Ga", 0.8333, 0.1667, 0.485], ["N", 0.1667, 0.6667, 0.4714], ["N", 0.3333, 1.0, 0.4714], ["N", 0.1667, 0.1667, 0.4714], ["N", 0.3333, 0.5, 0.4714], ["N", 0.5, 0.8333, 0.4714], ["N", 0.5, 0.3333, 0.4714], ["N", 0.6667, 0.6667, 0.4714], ["N", 0.8333, 1.0, 0.4714], ["N", 0.6667, 0.1667, 0.4714], ["N", 0.8333, 0.5, 0.4714], ["N", 0.0, 0.8333, 0.4714], ["N", 1.0, 0.3333, 0.4714], ["Ga", 0.1667, 0.6667, 0.4299], ["Ga", 0.3333, 1.0, 0.4299], ["Ga", 0.1667, 0.1667, 0.4299], ["Ga", 0.3333, 0.5, 0.4299], ["Ga", 0.5, 0.8333, 0.4299], ["Ga", 0.5, 0.3333, 0.4299], ["Ga", 0.6667, 0.6667, 0.4299], ["Ga", 0.8333, 1.0, 0.4299], ["Ga", 0.6667, 0.1667, 0.4299], ["Ga", 0.8333, 0.5, 0.4299], ["Ga", 0.0, 0.8333, 0.4299], ["Ga", 1.0, 0.3333, 0.4299], ["N", 0.0, 0.5, 0.4163], ["N", 0.1667, 0.8333, 0.4163], ["N", 0.0, 0.0, 0.4163], ["N", 0.1667, 0.3333, 0.4163], ["N", 0.3333, 0.6667, 0.4163], ["N", 0.3333, 0.1667, 0.4163], ["N", 0.5, 0.5, 0.4163], ["N", 0.6667, 0.8333, 0.4163], ["N", 0.5, 0.0, 0.4163], ["N", 0.6667, 0.3333, 0.4163], ["N", 0.8333, 0.6667, 0.4163], ["N", 0.8333, 0.1667, 0.4163], ["Ga", 0.0, 0.5, 0.3748], ["Ga", 0.1667, 0.8333, 0.3748], ["Ga", 0.0, 0.0, 0.3748], ["Ga", 0.1667, 0.3333, 0.3748], ["Ga", 0.3333, 0.6667, 0.3748], ["Ga", 0.3333, 0.1667, 0.3748], ["Ga", 0.5, 0.5, 0.3748], ["Ga", 0.6667, 0.8333, 0.3748], ["Ga", 0.5, 0.0, 0.3748], ["Ga", 0.6667, 0.3333, 0.3748], ["Ga", 0.8333, 0.6667, 0.3748], ["Ga", 0.8333, 0.1667, 0.3748], ["N", 0.1667, 0.6667, 0.3612], ["N", 0.3333, 1.0, 0.3612], ["N", 0.1667, 0.1667, 0.3612], ["N", 0.3333, 0.5, 0.3612], ["N", 0.5, 0.8333, 0.3612], ["N", 0.5, 0.3333, 0.3612], ["N", 0.6667, 0.6667, 0.3612], ["N", 0.8333, 1.0, 0.3612], ["N", 0.6667, 0.1667, 0.3612], ["N", 0.8333, 0.5, 0.3612], ["N", 0.0, 0.8333, 0.3612], ["N", 1.0, 0.3333, 0.3612], ["H", 0.3333, 1.0, 0.3396], ["H", 0.1667, 0.1667, 0.3396], ["H", 0.3333, 0.5, 0.3396], ["H", 0.5, 0.8333, 0.3396], ["H", 0.6667, 0.6667, 0.3396], ["H", 0.6667, 0.1667, 0.3396], ["H", 0.8333, 0.5, 0.3396], ["H", 0.0, 0.8333, 0.3396], ["H", 1.0, 0.3333, 0.3396], ["Ga", 0.0047, 0.5003, 0.0015], ["Ga", 0.1666, 0.8344, 0.9987], ["Ga", 0.9993, 0.999, 0.9992], ["Ga", 0.1671, 0.3312, 0.9978], ["Ga", 0.3371, 0.6681, 0.0007], ["Ga", 0.3334, 0.1654, 0.0003], ["Ga", 0.499, 0.4981, 0.9999], ["Ga", 0.6667, 0.8342, 0.0011], ["Ga", 0.4994, 0.9998, 0.9989], ["Ga", 0.6686, 0.3333, 0.0012], ["Ga", 0.8341, 0.6663, 0.9995], ["Ga", 0.8347, 0.1691, 0.999], ["N", 0.1699, 0.67, 0.0134], ["N", 0.3329, 0.9987, 0.0136], ["N", 0.1659, 0.1656, 0.0127], ["N", 0.3334, 0.4986, 0.0134], ["N", 0.5013, 0.8349, 0.014], ["N", 0.5009, 0.333, 0.014], ["N", 0.6674, 0.6662, 0.0132], ["N", 0.8339, 0.0007, 0.0136], ["N", 0.666, 0.1654, 0.0132], ["N", 0.8366, 0.5015, 0.0136], ["N", 0.9991, 0.8322, 0.0133], ["N", 0.0021, 0.3326, 0.0137], ["Ga", 0.1674, 0.6679, 0.0549], ["Ga", 0.3334, 0.9996, 0.0547], ["Ga", 0.1664, 0.1668, 0.0544], ["Ga", 0.3331, 0.4993, 0.0547], ["Ga", 0.5002, 0.8339, 0.0551], ["Ga", 0.4999, 0.3332, 0.0551], ["Ga", 0.6669, 0.6665, 0.0548], ["Ga", 0.8338, 0.0005, 0.0548], ["Ga", 0.6666, 0.1659, 0.0547], ["Ga", 0.8338, 0.5005, 0.0551], ["Ga", 0.0002, 0.8335, 0.0546], ["Ga", 0.0005, 0.3327, 0.0548], ["N", 0.0, 0.5, 0.0687], ["N", 0.1667, 0.8333, 0.0687], ["N", 0.0, 0.0, 0.0687], ["N", 0.1667, 0.3333, 0.0687], ["N", 0.3333, 0.6667, 0.0687], ["N", 0.3333, 0.1667, 0.0687], ["N", 0.5, 0.5, 0.0687], ["N", 0.6667, 0.8333, 0.0687], ["N", 0.5, 0.0, 0.0687], ["N", 0.6667, 0.3333, 0.0687], ["N", 0.8333, 0.6667, 0.0687], ["N", 0.8333, 0.1667, 0.0687], ["Ga", 0.0, 0.5, 0.1102], ["Ga", 0.1667, 0.8333, 0.1102], ["Ga", 0.0, 0.0, 0.1102], ["Ga", 0.1667, 0.3333, 0.1102], ["Ga", 0.3333, 0.6667, 0.1102], ["Ga", 0.3333, 0.1667, 0.1102], ["Ga", 0.5, 0.5, 0.1102], ["Ga", 0.6667, 0.8333, 0.1102], ["Ga", 0.5, 0.0, 0.1102], ["Ga", 0.6667, 0.3333, 0.1102], ["Ga", 0.8333, 0.6667, 0.1102], ["Ga", 0.8333, 0.1667, 0.1102], ["N", 0.1667, 0.6667, 0.1238], ["N", 0.3333, 1.0, 0.1238], ["N", 0.1667, 0.1667, 0.1238], ["N", 0.3333, 0.5, 0.1238], ["N", 0.5, 0.8333, 0.1238], ["N", 0.5, 0.3333, 0.1238], ["N", 0.6667, 0.6667, 0.1238], ["N", 0.8333, 1.0, 0.1238], ["N", 0.6667, 0.1667, 0.1238], ["N", 0.8333, 0.5, 0.1238], ["N", 0.0, 0.8333, 0.1238], ["N", 1.0, 0.3333, 0.1238], ["Ga", 0.1667, 0.6667, 0.1653], ["Ga", 0.3333, 1.0, 0.1653], ["Ga", 0.1667, 0.1667, 0.1653], ["Ga", 0.3333, 0.5, 0.1653], ["Ga", 0.5, 0.8333, 0.1653], ["Ga", 0.5, 0.3333, 0.1653], ["Ga", 0.6667, 0.6667, 0.1653], ["Ga", 0.8333, 1.0, 0.1653], ["Ga", 0.6667, 0.1667, 0.1653], ["Ga", 0.8333, 0.5, 0.1653], ["Ga", 0.0, 0.8333, 0.1653], ["Ga", 1.0, 0.3333, 0.1653], ["N", 0.0, 0.5, 0.1789], ["N", 0.1667, 0.8333, 0.1789], ["N", 0.0, 0.0, 0.1789], ["N", 0.1667, 0.3333, 0.1789], ["N", 0.3333, 0.6667, 0.1789], ["N", 0.3333, 0.1667, 0.1789], ["N", 0.5, 0.5, 0.1789], ["N", 0.6667, 0.8333, 0.1789], ["N", 0.5, 0.0, 0.1789], ["N", 0.6667, 0.3333, 0.1789], ["N", 0.8333, 0.6667, 0.1789], ["N", 0.8333, 0.1667, 0.1789], ["Ga", 0.0, 0.5, 0.2204], ["Ga", 0.1667, 0.8333, 0.2204], ["Ga", 0.0, 0.0, 0.2204], ["Ga", 0.1667, 0.3333, 0.2204], ["Ga", 0.3333, 0.6667, 0.2204], ["Ga", 0.3333, 0.1667, 0.2204], ["Ga", 0.5, 0.5, 0.2204], ["Ga", 0.6667, 0.8333, 0.2204], ["Ga", 0.5, 0.0, 0.2204], ["Ga", 0.6667, 0.3333, 0.2204], ["Ga", 0.8333, 0.6667, 0.2204], ["Ga", 0.8333, 0.1667, 0.2204], ["N", 0.1667, 0.6667, 0.2339], ["N", 0.3333, 1.0, 0.2339], ["N", 0.1667, 0.1667, 0.2339], ["N", 0.3333, 0.5, 0.2339], ["N", 0.5, 0.8333, 0.2339], ["N", 0.5, 0.3333, 0.2339], ["N", 0.6667, 0.6667, 0.2339], ["N", 0.8333, 1.0, 0.2339], ["N", 0.6667, 0.1667, 0.2339], ["N", 0.8333, 0.5, 0.2339], ["N", 0.0, 0.8333, 0.2339], ["N", 1.0, 0.3333, 0.2339], ["H", 0.3333, 1.0, 0.2556], ["H", 0.1667, 0.1667, 0.2556], ["H", 0.3333, 0.5, 0.2556], ["H", 0.5, 0.8333, 0.2556], ["H", 0.6667, 0.6667, 0.2556], ["H", 0.6667, 0.1667, 0.2556], ["H", 0.8333, 0.5, 0.2556], ["H", 0.0, 0.8333, 0.2556], ["H", 1.0, 0.3333, 0.2556], ["Sc", 0.3286, 0.0028, 0.9371], ["Sc", 0.4837, 0.8254, 0.9362], ["O", 0.3573, 0.7289, 0.7447], ["O", 0.4538, 0.5805, 0.6783], ["In", 0.6283, 0.8185, 0.8192], ["Sc", 0.7709, 0.9859, 0.7075], ["O", 0.4875, 0.5234, 0.7354], ["O", 0.1987, 0.408, 0.7215], ["O", 0.3419, 0.847, 0.9122], ["O", 0.9812, 0.5049, 0.6317], ["O", 0.1035, 0.5897, 0.7962], ["Sc", 0.4272, 0.9774, 0.8331], ["O", 0.0594, 0.6275, 0.7381], ["In", 0.0847, 0.8504, 0.8311], ["In", 0.5081, 0.4688, 0.8743], ["O", 0.3692, 0.0382, 0.6851], ["O", 0.0951, 0.8248, 0.6914], ["O", 0.4766, 0.977, 0.9602], ["Sc", 0.1756, 0.7298, 0.8913], ["O", 0.2813, 0.4969, 0.786], ["Sc", 0.0672, 0.3869, 0.7962], ["O", 0.2372, 0.8334, 0.8537], ["O", 0.113, 0.2433, 0.8115], ["O", 0.8217, 0.8357, 0.9136], ["O", 0.7842, 0.8386, 0.6854], ["Sc", 0.1821, 0.9848, 0.6602], ["O", 0.0028, 0.1945, 0.8765], ["Sc", 0.4497, 0.157, 0.7746], ["In", 0.0149, 0.1609, 0.6563], ["In", 0.8955, 0.7541, 0.7051], ["In", 0.6352, 0.1451, 0.8981], ["O", 0.0249, 0.9996, 0.636], ["O", 0.5913, 0.1279, 0.8546], ["O", 0.904, 0.4265, 0.8546], ["O", 0.6778, 0.3248, 0.633], ["O", 0.8335, 0.1602, 0.9607], ["O", 0.1735, 0.3473, 0.9592], ["Sc", 0.5148, 0.1832, 0.6567], ["Sc", 0.3439, 0.1632, 0.7139], ["In", 0.8231, 0.5344, 0.8789], ["O", 0.9757, 0.7947, 0.7932], ["O", 0.6659, 0.9804, 0.91], ["O", 0.5743, 0.9255, 0.6932], ["Sc", 0.6114, 0.4606, 0.7173], ["Sc", 0.7292, 0.3044, 0.8278], ["In", 0.0217, 0.4321, 0.7229], ["O", 0.9207, 0.9776, 0.7352], ["O", 0.6686, 0.6922, 0.794], ["O", 0.6838, 0.352, 0.9618], ["O", 0.8936, 0.7, 0.8494], ["Sc", 0.5567, 0.0764, 0.7141], ["O", 0.3108, 0.037, 0.8107], ["O", 0.8626, 0.191, 0.6355], ["O", 0.3223, 0.2896, 0.8656], ["Sc", 0.6428, 0.6667, 0.6617], ["Sc", 0.3585, 0.3962, 0.7646], ["O", 0.1683, 0.1382, 0.6892], ["O", 0.5277, 0.6879, 0.9108], ["Sc", 0.1832, 0.5073, 0.9427], ["O", 0.8338, 0.6596, 0.9589], ["O", 0.9743, 0.9802, 0.9601], ["O", 0.2851, 0.7067, 0.6884], ["O", 0.8737, 0.243, 0.8155], ["Sc", 0.9317, 0.1049, 0.833], ["Sc", 0.6533, 0.6582, 0.9382], ["O", 0.4655, 0.3244, 0.687], ["Sc", 0.3685, 0.3817, 0.6579], ["Sc", 0.8355, 0.3372, 0.6577], ["Sc", 0.3047, 0.6841, 0.7844], ["In", 0.2398, 0.8082, 0.7213], ["O", 0.5149, 0.4943, 0.9608], ["O", 0.4311, 0.3163, 0.7941], ["O", 0.528, 0.4978, 0.6328], ["O", 0.9326, 0.1747, 0.6953], ["O", 0.8173, 0.3447, 0.9078], ["O", 0.7345, 0.5738, 0.6852], ["Sc", 0.8587, 0.492, 0.9412], ["Sc", 0.7327, 0.5961, 0.8222], ["O", 0.8075, 0.9867, 0.7943], ["Sc", 0.1282, 0.6476, 0.6576], ["O", 0.156, 0.9792, 0.9094], ["O", 0.1561, 0.854, 0.9599], ["O", 0.5378, 0.2707, 0.7379], ["O", 0.1545, 0.8245, 0.6351], ["In", 0.1423, 0.1221, 0.885], ["O", 0.3384, 0.1736, 0.6362], ["O", 0.0177, 0.507, 0.9618], ["O", 0.7513, 0.9522, 0.8511], ["O", 0.6579, 0.8301, 0.9609], ["O", 0.6444, 0.4968, 0.9093], ["O", 0.4787, 0.1725, 0.9132], ["O", 0.4494, 0.8285, 0.8126], ["O", 0.9852, 0.4779, 0.6839], ["Sc", 0.8204, 0.0041, 0.9417], ["O", 0.6693, 0.2226, 0.6853], ["O", 0.2999, 0.671, 0.6334], ["O", 0.3549, 0.1702, 0.9615], ["O", 0.6473, 0.4261, 0.8501], ["O", 0.6042, 0.6597, 0.853], ["O", 0.6051, 0.1495, 0.7952], ["In", 0.8399, 0.8386, 0.7692], ["O", 0.6262, 0.8033, 0.6346], ["Sc", 0.685, 0.8266, 0.885], ["Sc", 0.3686, 0.5992, 0.7145], ["In", 0.9429, 0.6086, 0.7736], ["Sc", 0.9822, 0.3633, 0.884], ["O", 0.9581, 0.3045, 0.7595], ["In", 0.2712, 0.2048, 0.8232], ["Sc", 0.0824, 0.1797, 0.7238], ["O", 0.2466, 0.203, 0.7469], ["O", 0.364, 0.0068, 0.7407], ["O", 0.9765, 0.6575, 0.9098], ["O", 0.7819, 0.4699, 0.7999], ["O", 0.8121, 0.6579, 0.744], ["O", 0.186, 0.3318, 0.6363], ["In", 0.4656, 0.8273, 0.6569], ["Sc", 0.7716, 0.1367, 0.777], ["O", 0.1479, 0.5312, 0.9], ["Sc", 0.5168, 0.326, 0.9415], ["Sc", 0.9951, 0.8388, 0.9357], ["O", 0.6956, 0.0657, 0.7392], ["O", 0.3421, 0.6679, 0.9613], ["O", 0.4971, 0.0084, 0.6347], ["O", 0.083, 0.0314, 0.8439]]}, "structure_after_r2scan": {"lattice_angstrom": [[9.567, 5.524, 0.0], [-9.567, 5.524, 0.0], [0.0, 0.0, 47.142]], "sites_fractional": [["Ga", 0.0004, 0.5007, 0.594], ["Ga", 0.1691, 0.8316, 0.596], ["Ga", 0.0025, 0.9998, 0.5967], ["Ga", 0.1697, 0.3355, 0.5968], ["Ga", 0.3302, 0.667, 0.5955], ["Ga", 0.3333, 0.1674, 0.5964], ["Ga", 0.5036, 0.4997, 0.5947], ["Ga", 0.6622, 0.8337, 0.5969], ["Ga", 0.5009, 0.0021, 0.5958], ["Ga", 0.667, 0.3326, 0.5948], ["Ga", 0.8349, 0.6665, 0.5873], ["Ga", 0.8361, 0.1695, 0.5967], ["N", 0.1654, 0.667, 0.5806], ["N", 0.3327, 0.0009, 0.5821], ["N", 0.1669, 0.1673, 0.5822], ["N", 0.336, 0.5016, 0.5824], ["N", 0.4984, 0.834, 0.5818], ["N", 0.5, 0.3316, 0.5813], ["N", 0.6683, 0.6699, 0.5815], ["N", 0.8337, 0.999, 0.5836], ["N", 0.6698, 0.1664, 0.5816], ["N", 0.8318, 0.4986, 0.5802], ["N", 0.0026, 0.8348, 0.5817], ["N", 0.0036, 0.3343, 0.5818], ["Ga", 0.1669, 0.6671, 0.5399], ["Ga", 0.3338, 0.0006, 0.5407], ["Ga", 0.1673, 0.1674, 0.5408], ["Ga", 0.3327, 0.5, 0.5407], ["Ga", 0.4995, 0.8337, 0.5406], ["Ga", 0.4995, 0.3323, 0.5402], ["Ga", 0.6649, 0.6674, 0.5395], ["Ga", 0.8333, 0.0001, 0.5413], ["Ga", 0.6672, 0.1659, 0.5405], ["Ga", 0.833, 0.4978, 0.5389], ["Ga", 0.0028, 0.836, 0.5396], ["Ga", 0.0008, 0.3328, 0.5405], ["N", 0.0, 0.5, 0.5265], ["N", 0.1667, 0.8333, 0.5265], ["N", 0.0, 0.0, 0.5265], ["N", 0.1667, 0.3333, 0.5265], ["N", 0.3333, 0.6667, 0.5265], ["N", 0.3333, 0.1667, 0.5265], ["N", 0.5, 0.5, 0.5265], ["N", 0.6667, 0.8333, 0.5265], ["N", 0.5, 0.0, 0.5265], ["N", 0.6667, 0.3333, 0.5265], ["N", 0.8333, 0.6667, 0.5265], ["N", 0.8333, 0.1667, 0.5265], ["Ga", 0.0, 0.5, 0.485], ["Ga", 0.1667, 0.8333, 0.485], ["Ga", 0.0, 0.0, 0.485], ["Ga", 0.1667, 0.3333, 0.485], ["Ga", 0.3333, 0.6667, 0.485], ["Ga", 0.3333, 0.1667, 0.485], ["Ga", 0.5, 0.5, 0.485], ["Ga", 0.6667, 0.8333, 0.485], ["Ga", 0.5, 0.0, 0.485], ["Ga", 0.6667, 0.3333, 0.485], ["Ga", 0.8333, 0.6667, 0.485], ["Ga", 0.8333, 0.1667, 0.485], ["N", 0.1667, 0.6667, 0.4714], ["N", 0.3333, 1.0, 0.4714], ["N", 0.1667, 0.1667, 0.4714], ["N", 0.3333, 0.5, 0.4714], ["N", 0.5, 0.8333, 0.4714], ["N", 0.5, 0.3333, 0.4714], ["N", 0.6667, 0.6667, 0.4714], ["N", 0.8333, 1.0, 0.4714], ["N", 0.6667, 0.1667, 0.4714], ["N", 0.8333, 0.5, 0.4714], ["N", 0.0, 0.8333, 0.4714], ["N", 1.0, 0.3333, 0.4714], ["Ga", 0.1667, 0.6667, 0.4299], ["Ga", 0.3333, 1.0, 0.4299], ["Ga", 0.1667, 0.1667, 0.4299], ["Ga", 0.3333, 0.5, 0.4299], ["Ga", 0.5, 0.8333, 0.4299], ["Ga", 0.5, 0.3333, 0.4299], ["Ga", 0.6667, 0.6667, 0.4299], ["Ga", 0.8333, 1.0, 0.4299], ["Ga", 0.6667, 0.1667, 0.4299], ["Ga", 0.8333, 0.5, 0.4299], ["Ga", 0.0, 0.8333, 0.4299], ["Ga", 1.0, 0.3333, 0.4299], ["N", 0.0, 0.5, 0.4163], ["N", 0.1667, 0.8333, 0.4163], ["N", 0.0, 0.0, 0.4163], ["N", 0.1667, 0.3333, 0.4163], ["N", 0.3333, 0.6667, 0.4163], ["N", 0.3333, 0.1667, 0.4163], ["N", 0.5, 0.5, 0.4163], ["N", 0.6667, 0.8333, 0.4163], ["N", 0.5, 0.0, 0.4163], ["N", 0.6667, 0.3333, 0.4163], ["N", 0.8333, 0.6667, 0.4163], ["N", 0.8333, 0.1667, 0.4163], ["Ga", 0.0, 0.5, 0.3748], ["Ga", 0.1667, 0.8333, 0.3748], ["Ga", 0.0, 0.0, 0.3748], ["Ga", 0.1667, 0.3333, 0.3748], ["Ga", 0.3333, 0.6667, 0.3748], ["Ga", 0.3333, 0.1667, 0.3748], ["Ga", 0.5, 0.5, 0.3748], ["Ga", 0.6667, 0.8333, 0.3748], ["Ga", 0.5, 0.0, 0.3748], ["Ga", 0.6667, 0.3333, 0.3748], ["Ga", 0.8333, 0.6667, 0.3748], ["Ga", 0.8333, 0.1667, 0.3748], ["N", 0.1667, 0.6667, 0.3612], ["N", 0.3333, 1.0, 0.3612], ["N", 0.1667, 0.1667, 0.3612], ["N", 0.3333, 0.5, 0.3612], ["N", 0.5, 0.8333, 0.3612], ["N", 0.5, 0.3333, 0.3612], ["N", 0.6667, 0.6667, 0.3612], ["N", 0.8333, 1.0, 0.3612], ["N", 0.6667, 0.1667, 0.3612], ["N", 0.8333, 0.5, 0.3612], ["N", 0.0, 0.8333, 0.3612], ["N", 1.0, 0.3333, 0.3612], ["H", 0.3333, 1.0, 0.3396], ["H", 0.1667, 0.1667, 0.3396], ["H", 0.3333, 0.5, 0.3396], ["H", 0.5, 0.8333, 0.3396], ["H", 0.6667, 0.6667, 0.3396], ["H", 0.6667, 0.1667, 0.3396], ["H", 0.8333, 0.5, 0.3396], ["H", 0.0, 0.8333, 0.3396], ["H", 1.0, 0.3333, 0.3396], ["Ga", 0.0028, 0.5001, 0.0015], ["Ga", 0.165, 0.8346, 0.9989], ["Ga", 0.9973, 0.9987, 0.9994], ["Ga", 0.1656, 0.3314, 0.9979], ["Ga", 0.335, 0.6676, 0.0008], ["Ga", 0.3324, 0.1654, 0.0006], ["Ga", 0.4975, 0.4978, 0.0001], ["Ga", 0.665, 0.8338, 0.0012], ["Ga", 0.4978, 0.9994, 0.999], ["Ga", 0.6673, 0.3332, 0.0011], ["Ga", 0.833, 0.6663, 0.9995], ["Ga", 0.8329, 0.1684, 0.9993], ["N", 0.1682, 0.6697, 0.0134], ["N", 0.3317, 0.9985, 0.0137], ["N", 0.1647, 0.1655, 0.0126], ["N", 0.3322, 0.4985, 0.0134], ["N", 0.4997, 0.8344, 0.0139], ["N", 0.5, 0.3332, 0.014], ["N", 0.6663, 0.666, 0.0131], ["N", 0.8321, 0.0001, 0.0137], ["N", 0.6644, 0.1654, 0.0133], ["N", 0.8352, 0.5014, 0.0136], ["N", 0.9978, 0.8322, 0.0133], ["N", 0.0006, 0.3326, 0.0136], ["Ga", 0.1672, 0.6678, 0.0549], ["Ga", 0.3332, 0.9996, 0.0548], ["Ga", 0.1662, 0.1668, 0.0544], ["Ga", 0.3328, 0.4993, 0.0547], ["Ga", 0.4999, 0.8339, 0.0551], ["Ga", 0.4999, 0.3333, 0.0551], ["Ga", 0.6668, 0.6665, 0.0548], ["Ga", 0.8335, 0.0003, 0.0549], ["Ga", 0.6662, 0.1659, 0.0547], ["Ga", 0.8337, 0.5006, 0.0551], ["Ga", 0.9999, 0.8334, 0.0547], ["Ga", 0.0003, 0.3327, 0.0548], ["N", 0.0, 0.5, 0.0687], ["N", 0.1667, 0.8333, 0.0687], ["N", 0.0, 0.0, 0.0687], ["N", 0.1667, 0.3333, 0.0687], ["N", 0.3333, 0.6667, 0.0687], ["N", 0.3333, 0.1667, 0.0687], ["N", 0.5, 0.5, 0.0687], ["N", 0.6667, 0.8333, 0.0687], ["N", 0.5, 0.0, 0.0687], ["N", 0.6667, 0.3333, 0.0687], ["N", 0.8333, 0.6667, 0.0687], ["N", 0.8333, 0.1667, 0.0687], ["Ga", 0.0, 0.5, 0.1102], ["Ga", 0.1667, 0.8333, 0.1102], ["Ga", 0.0, 0.0, 0.1102], ["Ga", 0.1667, 0.3333, 0.1102], ["Ga", 0.3333, 0.6667, 0.1102], ["Ga", 0.3333, 0.1667, 0.1102], ["Ga", 0.5, 0.5, 0.1102], ["Ga", 0.6667, 0.8333, 0.1102], ["Ga", 0.5, 0.0, 0.1102], ["Ga", 0.6667, 0.3333, 0.1102], ["Ga", 0.8333, 0.6667, 0.1102], ["Ga", 0.8333, 0.1667, 0.1102], ["N", 0.1667, 0.6667, 0.1238], ["N", 0.3333, 1.0, 0.1238], ["N", 0.1667, 0.1667, 0.1238], ["N", 0.3333, 0.5, 0.1238], ["N", 0.5, 0.8333, 0.1238], ["N", 0.5, 0.3333, 0.1238], ["N", 0.6667, 0.6667, 0.1238], ["N", 0.8333, 1.0, 0.1238], ["N", 0.6667, 0.1667, 0.1238], ["N", 0.8333, 0.5, 0.1238], ["N", 0.0, 0.8333, 0.1238], ["N", 1.0, 0.3333, 0.1238], ["Ga", 0.1667, 0.6667, 0.1653], ["Ga", 0.3333, 1.0, 0.1653], ["Ga", 0.1667, 0.1667, 0.1653], ["Ga", 0.3333, 0.5, 0.1653], ["Ga", 0.5, 0.8333, 0.1653], ["Ga", 0.5, 0.3333, 0.1653], ["Ga", 0.6667, 0.6667, 0.1653], ["Ga", 0.8333, 1.0, 0.1653], ["Ga", 0.6667, 0.1667, 0.1653], ["Ga", 0.8333, 0.5, 0.1653], ["Ga", 0.0, 0.8333, 0.1653], ["Ga", 1.0, 0.3333, 0.1653], ["N", 0.0, 0.5, 0.1789], ["N", 0.1667, 0.8333, 0.1789], ["N", 0.0, 0.0, 0.1789], ["N", 0.1667, 0.3333, 0.1789], ["N", 0.3333, 0.6667, 0.1789], ["N", 0.3333, 0.1667, 0.1789], ["N", 0.5, 0.5, 0.1789], ["N", 0.6667, 0.8333, 0.1789], ["N", 0.5, 0.0, 0.1789], ["N", 0.6667, 0.3333, 0.1789], ["N", 0.8333, 0.6667, 0.1789], ["N", 0.8333, 0.1667, 0.1789], ["Ga", 0.0, 0.5, 0.2204], ["Ga", 0.1667, 0.8333, 0.2204], ["Ga", 0.0, 0.0, 0.2204], ["Ga", 0.1667, 0.3333, 0.2204], ["Ga", 0.3333, 0.6667, 0.2204], ["Ga", 0.3333, 0.1667, 0.2204], ["Ga", 0.5, 0.5, 0.2204], ["Ga", 0.6667, 0.8333, 0.2204], ["Ga", 0.5, 0.0, 0.2204], ["Ga", 0.6667, 0.3333, 0.2204], ["Ga", 0.8333, 0.6667, 0.2204], ["Ga", 0.8333, 0.1667, 0.2204], ["N", 0.1667, 0.6667, 0.2339], ["N", 0.3333, 1.0, 0.2339], ["N", 0.1667, 0.1667, 0.2339], ["N", 0.3333, 0.5, 0.2339], ["N", 0.5, 0.8333, 0.2339], ["N", 0.5, 0.3333, 0.2339], ["N", 0.6667, 0.6667, 0.2339], ["N", 0.8333, 1.0, 0.2339], ["N", 0.6667, 0.1667, 0.2339], ["N", 0.8333, 0.5, 0.2339], ["N", 0.0, 0.8333, 0.2339], ["N", 1.0, 0.3333, 0.2339], ["H", 0.3333, 1.0, 0.2556], ["H", 0.1667, 0.1667, 0.2556], ["H", 0.3333, 0.5, 0.2556], ["H", 0.5, 0.8333, 0.2556], ["H", 0.6667, 0.6667, 0.2556], ["H", 0.6667, 0.1667, 0.2556], ["H", 0.8333, 0.5, 0.2556], ["H", 0.0, 0.8333, 0.2556], ["H", 1.0, 0.3333, 0.2556], ["Sc", 0.325, 0.0023, 0.9373], ["Sc", 0.479, 0.8237, 0.9364], ["O", 0.3532, 0.7251, 0.745], ["O", 0.4532, 0.5754, 0.6789], ["In", 0.628, 0.822, 0.8194], ["Sc", 0.771, 0.9846, 0.7081], ["O", 0.4825, 0.5195, 0.7359], ["O", 0.1963, 0.4065, 0.7244], ["O", 0.3366, 0.8449, 0.9125], ["O", 0.9826, 0.5069, 0.6319], ["O", 0.1025, 0.598, 0.7967], ["Sc", 0.4293, 0.9854, 0.8327], ["O", 0.0538, 0.6308, 0.7372], ["In", 0.0844, 0.8544, 0.8302], ["In", 0.505, 0.4722, 0.8751], ["O", 0.369, 0.0362, 0.6849], ["O", 0.0955, 0.8215, 0.6907], ["O", 0.4735, 0.9755, 0.9603], ["Sc", 0.1737, 0.7295, 0.8906], ["O", 0.2758, 0.5, 0.7873], ["Sc", 0.0611, 0.393, 0.7976], ["O", 0.2366, 0.8379, 0.8534], ["O", 0.1082, 0.2457, 0.8107], ["O", 0.8177, 0.8344, 0.9137], ["O", 0.7834, 0.8326, 0.6872], ["Sc", 0.1825, 0.9844, 0.66], ["O", 0.9986, 0.1954, 0.8766], ["Sc", 0.4433, 0.1594, 0.7748], ["In", 0.0142, 0.1601, 0.6564], ["In", 0.8954, 0.7425, 0.7049], ["In", 0.6335, 0.1458, 0.8988], ["O", 0.0246, 0.9992, 0.6359], ["O", 0.591, 0.1315, 0.8552], ["O", 0.9016, 0.4324, 0.855], ["O", 0.6784, 0.3254, 0.633], ["O", 0.8271, 0.1561, 0.9611], ["O", 0.1689, 0.3473, 0.9593], ["Sc", 0.5166, 0.1832, 0.6569], ["Sc", 0.3423, 0.1595, 0.7139], ["In", 0.8225, 0.5437, 0.8781], ["O", 0.9906, 0.8093, 0.7908], ["O", 0.6602, 0.977, 0.9102], ["O", 0.5733, 0.9237, 0.6941], ["Sc", 0.6055, 0.4564, 0.7174], ["Sc", 0.7256, 0.3073, 0.8285], ["In", 0.0208, 0.4346, 0.7239], ["O", 0.9208, 0.9861, 0.7364], ["O", 0.6709, 0.6986, 0.7938], ["O", 0.6805, 0.3531, 0.9618], ["O", 0.8884, 0.7036, 0.8474], ["Sc", 0.5592, 0.0795, 0.7149], ["O", 0.3097, 0.0436, 0.8109], ["O", 0.8629, 0.1917, 0.6356], ["O", 0.3181, 0.2939, 0.8662], ["Sc", 0.6423, 0.6647, 0.6621], ["Sc", 0.3463, 0.3961, 0.7646], ["O", 0.1685, 0.1366, 0.689], ["O", 0.5236, 0.6835, 0.9105], ["Sc", 0.1785, 0.5068, 0.9426], ["O", 0.8313, 0.6594, 0.9589], ["O", 0.9682, 0.9774, 0.9605], ["O", 0.2858, 0.7045, 0.6887], ["O", 0.8698, 0.2455, 0.8166], ["Sc", 0.9288, 0.1062, 0.8329], ["Sc", 0.651, 0.6576, 0.9385], ["O", 0.4634, 0.321, 0.6871], ["Sc", 0.3688, 0.3793, 0.6577], ["Sc", 0.8373, 0.3394, 0.6579], ["Sc", 0.3034, 0.6879, 0.7852], ["In", 0.2403, 0.8076, 0.7211], ["O", 0.5118, 0.4936, 0.9609], ["O", 0.4262, 0.3212, 0.7937], ["O", 0.5286, 0.4975, 0.6329], ["O", 0.9334, 0.1729, 0.6954], ["O", 0.8159, 0.3423, 0.9084], ["O", 0.7316, 0.5665, 0.685], ["Sc", 0.8543, 0.4908, 0.9407], ["Sc", 0.7215, 0.5928, 0.8218], ["O", 0.8065, 0.9915, 0.7946], ["Sc", 0.1305, 0.6484, 0.6578], ["O", 0.1529, 0.9819, 0.9099], ["O", 0.153, 0.8537, 0.9602], ["O", 0.5388, 0.2669, 0.7373], ["O", 0.1567, 0.8252, 0.6349], ["In", 0.1377, 0.1226, 0.8851], ["O", 0.3401, 0.1739, 0.6361], ["O", 0.0132, 0.5069, 0.9617], ["O", 0.7504, 0.9531, 0.8515], ["O", 0.6535, 0.8276, 0.961], ["O", 0.6446, 0.4982, 0.9095], ["O", 0.4755, 0.1716, 0.9135], ["O", 0.4495, 0.8331, 0.8128], ["O", 0.9894, 0.4768, 0.6841], ["Sc", 0.8161, 0.0022, 0.9418], ["O", 0.6713, 0.2234, 0.6854], ["O", 0.3029, 0.6735, 0.6336], ["O", 0.3535, 0.17, 0.9619], ["O", 0.6424, 0.4275, 0.8505], ["O", 0.5982, 0.6599, 0.8527], ["O", 0.598, 0.1509, 0.7961], ["In", 0.8434, 0.8446, 0.7696], ["O", 0.6283, 0.8039, 0.6352], ["Sc", 0.6811, 0.8265, 0.8852], ["Sc", 0.3677, 0.5979, 0.7149], ["In", 0.9418, 0.6131, 0.7737], ["Sc", 0.9781, 0.3642, 0.884], ["O", 0.949, 0.3154, 0.761], ["In", 0.2678, 0.2105, 0.8234], ["Sc", 0.0825, 0.1775, 0.7239], ["O", 0.2471, 0.1999, 0.7469], ["O", 0.3624, 0.0052, 0.7408], ["O", 0.9745, 0.6594, 0.9094], ["O", 0.7792, 0.4726, 0.7999], ["O", 0.8096, 0.6599, 0.7443], ["O", 0.1862, 0.3304, 0.6364], ["In", 0.468, 0.8301, 0.6573], ["Sc", 0.7674, 0.1405, 0.7778], ["O", 0.1437, 0.5315, 0.8999], ["Sc", 0.5126, 0.3255, 0.9416], ["Sc", 0.9923, 0.8391, 0.9359], ["O", 0.697, 0.067, 0.7397], ["O", 0.3374, 0.6661, 0.9614], ["O", 0.4995, 0.0099, 0.6347], ["O", 0.0818, 0.0351, 0.8438]]}, "definitions": "The barrier for holes is the channel's valence edge less the insulator's, and that for electrons is the insulator's conduction edge less the channel's. By our own rule, the glass's valence edge passes over one filled level for every 20 anions, which in oxides usually puts it 0.2 to 0.7 eV under the highest, and with nitrogen can put it further. Its conduction edge passes over up to as many empty levels that are spread over fewer than ten atoms.", "run_times": ["r²SCAN and HSE06 on the channel's crystal (4 atoms): 11 s on 16 vCPUs (Intel Xeon).", "melt, quench and vibrations of the glass with PET-MAD, 6 runs (110 atoms): 2,743 to 2,932 s each on 4 vCPUs (AMD EPYC).", "r²SCAN relaxation of the glass in the DFT code, 6 runs (110 atoms): 139 to 456 s each on 16 vCPUs (AMD EPYC, Intel Xeon).", "levels of the glass in the DFT code, once with HSE06 and twice with dielectric-dependent PBE0, 6 runs (110 atoms): 276 to 1,005 s each on 16 vCPUs (AMD EPYC, Intel Xeon).", "melt and quench of the insulator on the channel with PET-MAD, 10 runs (292 atoms): 1,106 to 3,552 s each on 16 vCPUs (AMD EPYC).", "r²SCAN relaxation of the stack in the DFT code, 10 runs (382 atoms): 344 to 831 s each on 16 vCPUs (AMD EPYC)."]}